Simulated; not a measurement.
{"formula": "Rb", "space_group": "Im-3m", "property": "Bader charges", "method": {"name": "r²SCAN, with Bader's analysis of the density", "program": "our DFT code", "known_error": "In our tests on over 100 crystals, our DFT code's and VASP's mean charges of an element differed by 0.01 e in the median, and by about 0.3 e at most, in perchlorates, where our DFT code's match a calculation with all the electrons."}, "notes": ["A Bader charge is not an oxidation state: in a salt it's usually smaller, and in an alloy it also counts how the atoms share the space.", "Our own script averages the atoms' charges, and gives any maximum of the density on a bond between two like atoms of a non-metal or metalloid to those atoms.", "Electrons between the atoms, as in an electride, count as an atom's unless the density has a maximum there."], "caution": "The crystal's structure or ground state is in some doubt; see the notes after the results.", "values": {"mean_charges_e": {"Rb": 0.0}, "mean_basin_volumes_Å3": {"Rb": 94.8}}, "structure": {"cell": {"a": 5.744}, "sites": [["Rb", "2a", 0, 0, 0]], "relaxed_in": "r²SCAN", "starting_structure": "a measured one from the Crystallography Open Database"}, "ground_state": {"method": "r²SCAN", "program": "our DFT code", "energy_above_hull_meV_per_atom": 0, "magnetic_order": "none"}, "notes_on_the_results": {"notes": ["The remaining notes are on the crystal's structure and ground state.", "Its volume ends 7% larger than in the measured structure from which it began, which is beyond the usual error."]}, "run_times": {"this_property": ["Our DFT code, r²SCAN single point with Bader charges (1 atom, 2,048 k-points): 3 s on 4 vCPUs (AMD EPYC)."]}}